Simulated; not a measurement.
{"formula": "Ba7Cu3H17", "space_group": "P31c", "property": "effective masses", "method": {"name": "r²SCAN without spin–orbit coupling or phonons, as the bare bands' conductivity masses, averaged over each edge's carriers at 300 K", "program": "The DFT code and BoltzTraP2 26.3.1", "known_error": "In our tests against HSE06 with spin–orbit coupling, r²SCAN's mean masses were 8% off for the electrons of 12 semiconductors and 13% off for the holes of nine, which were mostly too light."}, "notes": ["A carrier's mass is the harmonic mean over directions.", "The distance to the next band is the least at one k-point, among the states within 0.1 eV of the edge.", "Coordinates of k are in the reciprocal axes of the conventional cell.", "The remaining notes are on the crystal's structure and ground state.", "The gap in r²SCAN is typically 20 to 30% too narrow, by our tests."], "caution": "Some of these results are doubtful; see the notes after them.", "values": {"electron_mass_mₑ": 1.4, "electron_masses_by_direction_mₑ": {"in the ab plane": 1.7, "along c": 0.95}, "electron_density_of_states_mass_mₑ": 1.9, "effective_density_of_conduction_states_at_300_K_per_cm3": 6.8e+19, "conduction_bottom_at": "near k = (0.67, −0.33, 0.06)", "distance_to_the_next_conduction_band_eV": 0.28, "hole_mass_mₑ": 1.7, "hole_masses_by_direction_mₑ": {"in the ab plane": 6.2, "along c": 0.69}, "hole_density_of_states_mass_mₑ": 3.7, "effective_density_of_valence_states_at_300_K_per_cm3": 1.8e+20, "valence_top_at": "near k = (0.25, 0, 0)", "distance_to_the_next_valence_band_eV": 0.0}, "structure": {"cell": {"a": 11.74, "c": 7.491}, "sites": [["Ba", "2b", "1/3", "2/3", 0], ["Ba", "6c", 0.104, 0.5445, 0.4803], ["Ba", "6c", 0.1235, 0.2714, 0.8362], ["Cu", "6c", 0.1595, 0.8185, 0.2482], ["H", "2b", "1/3", "2/3", 0.3329], ["H", "2b", "1/3", "2/3", 0.6437], ["H", "6c", 0.074, 0.6712, 0.1666], ["H", "6c", 0.0865, 0.9006, 0.1835], ["H", "6c", 0.0991, 0.404, 0.1593], ["H", "6c", 0.1236, 0.4975, 0.822], ["H", "6c", 0.1705, 0.823, 0.4654]], "relaxed_in": "r²SCAN", "starting_structure": "a calculated one from the Materials Project"}, "ground_state": {"method": "r²SCAN", "program": "dft", "energy_above_hull_meV_per_atom": 1, "magnetic_order": "none"}, "notes_on_the_results": {"notes": ["HSE06 puts the valence top at Γ, so the holes' masses may differ from these."]}, "run_times": {"this_property": ["r²SCAN single point with band energies, 5 runs (54 atoms, 12 k-points): from 24 s (bands at 16 k-points) to 3.0 min (bands at 320 k-points) on 16 vCPUs (AMD EPYC), summing to 8.5 min.", "r²SCAN single point with band energies (54 atoms, 12 k-points, bands at 1 k-point): 25 s on 4 vCPUs (AMD EPYC).", "BoltzTraP2, band interpolation and Boltzmann transport (54 atoms, 8 bands, 187 irreducible k-points): 4 s on 4 vCPUs (AMD EPYC).", "Together these used 2.3 vCPU-hours."]}}